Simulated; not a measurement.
{"material": "amorphous Al₇₄Na₂₁Si₅ oxide", "family": "silicate glasses and oxynitrides", "design": {"base": "Al", "second": "Si", "second_percent": 5, "third": "Na", "third_percent": 21, "fourth": null, "fourth_percent": 0, "nitrogen": 0}, "nominal_atomic_percent": {"Al": 31.97, "Na": 9.07, "O": 56.8, "Si": 2.16}, "method": "One cell of this glass, which learned potentials quenched from the melt and DFT then relaxed. One cell's values scatter about the glass's. Springs kept the hot anions from pairing. So fast a quench leaves more disorder than a real glass has, and the composition may really crystallise or unmix. VASP then calculated the cells in r²SCAN+rVV10 at one k-point, without spin. A cell counts as relaxed if no force is over 0.15 eV/Å. A learned potential proposes how the ions follow a strain or a field, and directions in which it slides are pinned. That can leave one cell's modulus a fifth too high. The moduli are Voigt's averages, an upper bound. Neighbours are counted within 1.32 times the cation's usual distance to its three nearest anions, and their means are over the cations. The mean bond length averages each kind of bond's median. The formation energy is from the elements' crystals and molecules, whose runs had their own cutoff and k-meshes, with no correction. The electrons' responses are plain r²SCAN's. The spectrum is of independent electrons on a finer mesh, with the empty bands raised by HSE06's shift. Tauc's line is fitted where α is 30,000 to 200,000 per cm, and no gap is given where it ends well below the cells' lowest transitions. The index is at 633 nm, from ε∞ in a finite field, with that spectrum's dispersion.", "check_against_measurements": {"summary": "Against measurements on dense films and bulk glasses of oxides and oxynitrides, this method's mean error, and its root-mean-square error in a change, were: density 1% low and 5% (45 cases); Young's modulus 18% low and 21% (29 cases); index 1% high and 3% (34 cases); dielectric constant κ 3% low and 37% (76 cases); Tauc gap 13% low and 23% (31 cases, and 1 with no value). Over amorphous materials of all sorts, they were 1% high and 2% for 50 bond lengths, and 1% high and 13% for 53 coordination numbers. No formation energy or thermal conductivity was compared.", "properties": {"density": {"bar": "met", "least_change_taken_as_resolved": "12%"}, "Young's modulus": {"bar": "missed, with an error in a change of 21% (23% among films), against a bar of 11% and 64% for predicting no change", "least_change_taken_as_resolved": "26%"}, "refractive index": {"bar": "missed, with an error in a change of 4.1% among films, against a bar of 3.5% and 19% for predicting no change", "least_change_taken_as_resolved": "7%"}, "dielectric constant κ": {"bar": "missed, with an error in a change of 37% (45% among films), against a bar of 15% and 90% for predicting no change", "least_change_taken_as_resolved": "57%"}, "Tauc gap": {"bar": "missed, with an error in a change of 23%, against a bar of 9% and 39% for predicting no change", "least_change_taken_as_resolved": "26%"}, "mean bond length": {"bar": "missed, with an error in a change of 2.7% among films, against a bar of 2% and 22% for predicting no change", "least_change_taken_as_resolved": "4%"}, "mean coordination number": {"bar": "missed, with an error in a change of 13% (15% among films), against a bar of 10% and 69% for predicting no change", "least_change_taken_as_resolved": "17%"}}}, "atoms_in_the_cell": {"Al": 33, "Na": 9, "O": 58, "Si": 2}, "density_g_per_cm3": 2.824, "youngs_modulus_gpa": 113.348, "mean_coordination": 4.432, "mean_bond_length_angstrom": 1.928, "formation_energy_ev_per_atom": -3.044, "static_dielectric_constant": 6.771, "refractive_index": 1.61, "tauc_gap_ev": 5.255, "bulk_modulus_gpa": 79.576, "shear_modulus_gpa": 44.887, "electronic_dielectric_constant": 2.553, "hse06_gap_between_levels_at_gamma_ev": 5.006, "failures": [], "structure_from_the_learned_potential": {"cubic_cell_side_angstrom": 10.701, "positions_angstrom": {"Al": [[2.341, 2.257, 9.467], [2.07, 7.291, 7.636], [3.88, 5.229, 8.726], [7.571, 9.742, 1.431], [0.449, 3.922, 0.424], [0.129, 5.075, 2.991], [6.786, 5.619, 7.63], [7.844, 7.803, 9.453], [6.638, 1.817, 10.469], [1.213, 10.406, 7.586], [7.035, 6.839, 1.513], [7.075, 6.694, 4.795], [0.056, 6.054, 9.517], [3.054, 7.832, 4.674], [7.553, 2.478, 7.818], [0.655, 9.524, 10.512], [5.578, 4.449, 0.657], [1.608, 0.982, 4.662], [2.542, 2.847, 6.909], [4.054, 6.167, 2.496], [4.444, 1.332, 4.935], [5.924, 4.019, 3.598], [0.599, 9.231, 5.24], [1.164, 6.93, 1.152], [9.459, 7.902, 3.232], [8.356, 4.634, 10.009], [1.586, 4.153, 4.719], [10.329, 0.026, 2.425], [3.563, 10.04, 9.535], [4.689, 1.072, 8.089], [4.039, 7.226, 0.024], [4.176, 5.585, 5.698], [8.589, 2.974, 1.892]], "Na": [[3.342, 2.64, 2.022], [5.287, 8.254, 7.316], [8.63, 4.141, 5.149], [7.36, 1.47, 4.273], [8.214, 9.48, 6.13], [10.181, 2.016, 6.793], [10.089, 6.584, 6.359], [3.006, 9.719, 2.257], [9.893, 1.625, 10.522]], "O": [[8.026, 2.97, 0.189], [9.871, 10.22, 10.001], [0.535, 7.788, 10.478], [0.19, 0.113, 4.092], [9.319, 1.425, 2.166], [6.571, 9.665, 2.869], [5.377, 2.769, 0.479], [9.995, 4.083, 1.793], [7.508, 4.202, 8.464], [6.138, 1.842, 8.669], [3.245, 6.931, 8.966], [5.273, 2.664, 4.311], [7.809, 6.037, 6.234], [10.682, 4.957, 4.732], [7.179, 5.321, 0.596], [4.483, 10.057, 8.057], [1.05, 8.556, 6.974], [4.276, 8.804, 3.919], [2.863, 6.974, 1.461], [4.85, 4.593, 2.289], [1.723, 4.291, 2.97], [7.104, 0.306, 0.402], [6.484, 8.288, 5.187], [1.425, 2.536, 0.193], [5.025, 5.261, 7.304], [8.995, 6.424, 9.542], [2.979, 3.687, 8.539], [7.555, 3.633, 3.122], [3.981, 1.801, 6.626], [1.804, 10.558, 5.952], [6.535, 6.985, 8.675], [0.951, 10.249, 1.36], [0.867, 6.076, 7.99], [3.102, 1.075, 3.808], [10.645, 6.765, 2.443], [1.6, 8.425, 4.077], [5.78, 5.471, 4.663], [7.895, 6.89, 3.154], [8.62, 1.342, 8.688], [10.08, 4.214, 9.745], [3.432, 6.202, 4.1], [9.174, 9.363, 2.26], [3.681, 1.143, 9.626], [5.644, 0.046, 5.084], [10.129, 10.509, 7.345], [9.732, 8.359, 4.889], [3.354, 7.181, 6.321], [4.544, 5.429, 10.341], [1.146, 5.468, 0.21], [5.31, 7.044, 1.593], [7.564, 8.181, 0.496], [2.882, 4.371, 5.905], [1.529, 1.659, 7.985], [3.988, 8.966, 0.07], [8.076, 9.253, 8.431], [1.809, 9.918, 9.209], [1.325, 2.546, 5.462], [8.022, 2.386, 6.202]], "Si": [[9.104, 10.496, 8.622], [5.74, 9.388, 4.206]]}}, "structure_relaxed_by_dft": {"cubic_cell_side_angstrom": 10.696, "positions_angstrom": {"Al": [[2.347, 2.262, 9.466], [2.071, 7.291, 7.636], [3.879, 5.233, 8.721], [7.57, 9.733, 1.429], [0.461, 3.92, 0.443], [0.115, 5.075, 2.994], [6.783, 5.617, 7.627], [7.844, 7.793, 9.453], [6.624, 1.809, 10.467], [1.211, 10.406, 7.584], [7.043, 6.834, 1.514], [7.072, 6.693, 4.794], [0.06, 6.04, 9.52], [3.044, 7.828, 4.667], [7.549, 2.484, 7.815], [0.662, 9.524, 10.506], [5.579, 4.442, 0.657], [1.601, 0.975, 4.655], [2.537, 2.847, 6.906], [4.058, 6.174, 2.49], [4.436, 1.332, 4.927], [5.919, 4.023, 3.596], [0.59, 9.223, 5.245], [1.168, 6.945, 1.156], [9.457, 7.899, 3.235], [8.356, 4.629, 10.007], [1.574, 4.146, 4.718], [10.328, 0.025, 2.418], [3.569, 10.033, 9.526], [4.692, 1.07, 8.074], [4.056, 7.228, 0.023], [4.169, 5.581, 5.688], [8.581, 2.97, 1.889]], "Na": [[3.35, 2.654, 2.037], [5.275, 8.232, 7.315], [8.624, 4.147, 5.15], [7.345, 1.476, 4.268], [8.207, 9.469, 6.136], [10.174, 2.017, 6.788], [10.082, 6.588, 6.378], [3.031, 9.749, 2.244], [9.891, 1.661, 10.49]], "O": [[8.012, 2.962, 0.187], [9.882, 10.241, 9.999], [0.531, 7.789, 10.471], [0.183, 0.108, 4.087], [9.328, 1.426, 2.144], [6.579, 9.662, 2.872], [5.368, 2.76, 0.489], [9.979, 4.083, 1.794], [7.499, 4.202, 8.464], [6.135, 1.84, 8.667], [3.254, 6.94, 8.964], [5.253, 2.669, 4.3], [7.808, 6.033, 6.233], [10.672, 4.961, 4.737], [7.182, 5.316, 0.596], [4.484, 10.05, 8.043], [1.042, 8.549, 6.975], [4.269, 8.799, 3.91], [2.871, 6.968, 1.447], [4.853, 4.598, 2.286], [1.706, 4.28, 2.966], [7.098, 0.299, 0.398], [6.477, 8.283, 5.189], [1.44, 2.535, 0.206], [5.021, 5.263, 7.296], [8.996, 6.414, 9.542], [2.98, 3.69, 8.534], [7.548, 3.621, 3.123], [3.977, 1.803, 6.618], [1.798, 10.55, 5.948], [6.53, 6.976, 8.68], [0.961, 10.23, 1.365], [0.881, 6.063, 7.996], [3.096, 1.064, 3.801], [10.633, 6.764, 2.44], [1.58, 8.409, 4.076], [5.777, 5.469, 4.661], [7.895, 6.884, 3.157], [8.615, 1.348, 8.677], [10.081, 4.198, 9.755], [3.434, 6.201, 4.092], [9.174, 9.356, 2.259], [3.683, 1.14, 9.608], [5.64, 0.052, 5.078], [10.123, 10.506, 7.341], [9.717, 8.357, 4.894], [3.347, 7.176, 6.316], [4.548, 5.423, 10.335], [1.139, 5.473, 0.226], [5.319, 7.041, 1.59], [7.571, 8.173, 0.497], [2.874, 4.368, 5.901], [1.529, 1.658, 7.985], [4.004, 8.969, 0.071], [8.078, 9.243, 8.437], [1.815, 9.91, 9.202], [1.324, 2.539, 5.461], [8.009, 2.382, 6.194]], "Si": [[9.099, 10.495, 8.621], [5.734, 9.383, 4.205]]}}, "run_times": ["melt and quench on the learned potential PET-MAD-S 1.6 (with VASP's single points, to correct its pressure), 6 runs (97 to 102 atoms): 4,589 to 6,753 s each on 4 vCPUs (AMD EPYC).", "r²SCAN+rVV10 relaxation in VASP, 6 runs (97 to 102 atoms): 401 to 822 s each on 16 vCPUs (AMD EPYC, Intel Xeon).", "r²SCAN response to a field in VASP, 4 runs (97 to 102 atoms): 652 to 1,059 s each on 16 vCPUs (AMD EPYC, Intel Xeon).", "r²SCAN+rVV10 force constants in VASP, 4 runs (97 to 102 atoms): 741 to 911 s each on 16 vCPUs (Intel Xeon).", "r²SCAN+rVV10 elastic constants in VASP, 6 runs (97 to 102 atoms): 1,279 to 2,469 s each on 16 vCPUs (AMD EPYC, Intel Xeon).", "HSE06 levels in VASP, 4 runs (97 to 102 atoms): 69 to 149 s each on 16 vCPUs (AMD EPYC, Intel Xeon).", "r²SCAN optical spectrum in VASP, 4 runs (97 to 102 atoms): 372 to 538 s each on 16 vCPUs (AMD EPYC, Intel Xeon)."]}